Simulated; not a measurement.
{"formula": "ScCo6Ga6", "space_group": "Immm", "property": "plasma frequency and Fermi velocity", "method": {"name": "r²SCAN", "program": "The DFT code and BoltzTraP2 26.3.1", "known_error": "In our tests on 28 metals, its plasma frequencies missed the measured ones by 13% in the median and were mostly too high, most of all in the magnets Fe and FeSn, at 1.7 and 2.6 times the measured."}, "notes": ["BoltzTraP2 interpolated the bands from 1840 irreducible k-points. The sums over the Fermi surface are at 300 K, without spin–orbit coupling. The plasma frequency is Drude's, unscreened. All electrons are taken to have one mean free path λ, which isn't calculated. Correlations that make electrons heavier are left out.", "These are the figures of the magnetic order that is given, and can change much with that order.", "The remaining notes are on the crystal's structure and ground state.", "r²SCAN can give a metal moments that are too large, or that the real one lacks, and can choose the wrong order."], "values": {"plasma_frequency_eV": 2.44, "rms_fermi_velocity_1e5_m_per_s": 2.39, "resistivity_times_mean_free_path_1e-16_ohm_m2": 22.1, "lowest_plasma_frequency_eV": 2.21, "highest_plasma_frequency_eV": 2.68, "resistivity_times_mean_free_path_along_best_axis_1e-16_ohm_m2": 20.5, "resistivity_times_mean_free_path_along_worst_axis_1e-16_ohm_m2": 24.5}, "structure": {"cell": {"a": 4.924, "b": 8.344, "c": 8.456}, "sites": [["Sc", "2a", 0, 0, 0], ["Co", "4h", 0, 0.2604, 0.5], ["Co", "8k", 0.25, 0.25, 0.25], ["Ga", "4g", 0, 0.3403, 0], ["Ga", "4i", 0, 0, 0.3432], ["Ga", "4j", 0.5, 0, 0.1833]], "relaxed_in": "r²SCAN", "starting_structure": "a calculated one from the Alexandria database"}, "ground_state": {"method": "r²SCAN", "program": "dft", "energy_above_hull_meV_per_atom": 0, "magnetic_order": "antiferromagnetic"}, "notes_on_the_results": {"notes": ["The plasma frequency is 2.68 eV along b, 2.40 along c and 2.21 along a, with a root mean square of 2.44. On their own k-mesh, these sums have 0.53 states per eV and atom at the Fermi level.", "The resistivity times λ is 20.5 × 10⁻¹⁶ Ω m² along c, 21.7 along b and 24.5 along a, with a harmonic mean of 22.1."]}, "run_times": {"this_property": ["r²SCAN single point with band energies, 20 runs (26 atoms, 250 k-points, spin-polarised): from 76 s (bands at 52 k-points) to 3.5 min (bands at 306 k-points) on 16 vCPUs (AMD EPYC), summing to 50 min.", "BoltzTraP2, band interpolation and Boltzmann transport, 5 runs (26 atoms): from 8 s (28 bands, 52 irreducible k-points) to 39 s (28 bands, 1,840 irreducible k-points) on 4 vCPUs (AMD EPYC), summing to 80 s.", "Together these used 14 vCPU-hours."]}}